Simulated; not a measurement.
{"material": "amorphous SiO₂/largely crystalline HfO₂ with an oxide layer of U, at 3.6×10¹⁴ cations/cm²", "family": "thinner and thicker dipole layers between amorphous silica and largely crystalline hafnia", "design": {"dopant": "U", "codopant": null, "share": 50, "cations": 4}, "added_cations_1e14_per_cm2": {"U": 3.63}, "method": "Learned potentials made this structure. NEP89 quenched the two films, and PET-MAD relaxed them, and then, with every mass set to 25 u, melted the middle of the stack at 5000 K, held it at 3200 K for 4.5 ps, cooled it to 1400 K in 9 ps and then to 100 K, and relaxed it. r²SCAN at 500 eV (PAW, Γ point, dipole correction) then relaxed it for up to 12 steps, towards 0.12 eV/Å. Atoms tagged 0 stayed where the potentials put them, and those tagged 2 moved as one body. The undoped stacks' and crystalline oxides' values were calculated beforehand in the DFT code, with the same PAW files. A threshold shift is the vacuum step of a blank, which is the same stack with a layer of HfO₂, less this stack's. The blank's layer has as many cations as this one. What HSE06 adds to the blank is taken from a blank with eight. No cell was tested for whether bonds still join the silica to the hafnia.", "check_against_measurements": "At this dose the method failed its check. With La, Al and Y, mean shifts from the blank were 0.165 V off, where predicting no shift gives 0.166, though the three came out in the measured order. From the stack with no layer, which wasn't the check's zero, they were 0.05 V off. The measured values were interpolated or scaled from other doses, and the other elements and quantities are unchecked at this one. No measured shift was compared for U.", "limits": "There is no silicon channel, gate metal or fixed charge, and the layer was put at the interface by hand. The potentials have no explicit long-range electrostatics. PET-MAD's energies favour large dipoles more than r²SCAN's do, so it probably exaggerates differences between layers. The slab's free faces can set its gap. The melt's height is fixed by an assumed volume for each oxide, which the added thickness mostly repeats.", "note": "This is one small glass. Its step scatters from glass to glass by 0.6 to 1.2 V, depending on the layer, so only the mean of many is a prediction. A state's shares are as the DFT code divides it among the atoms, and another division would give other shares.", "zero_of_the_shifts": "The blank only adds HfO₂ to HfO₂, which should shift nothing, yet its vacuum step lies 0.21 ± 0.05 V from that of the stack with no layer, for an unknown cause. So the zero of these shifts is unsure by about that much, and those from the blank were mostly more negative than the measured ones.", "threshold_shift_of_all_cells_V": {"mean": -0.295, "standard_error": 0.068, "cells": 122, "mean_from_the_stack_with_no_layer": -0.094}, "r2SCAN": {"vacuum_step_hafnia_less_silica_eV": -1.724, "slab_gap_eV": 1.463, "highest_filled_state_shares": {"O": 0.95, "Si": 0.0, "Hf": 0.05, "U": 0.0}, "lowest_empty_state_shares": {"O": 0.1, "Si": 0.0, "Hf": 0.0, "U": 0.9}, "threshold_shift_V": 0.295, "largest_force_left_eV_per_angstrom": 0.08, "dopants": {"U": {"effective_coordination_number": 3.58, "oxygen_bond_angstrom": 1.947, "share_of_its_oxygens_on_Si": 0.38, "share_of_its_oxygens_on_Hf": 0.5}}, "Si_O_Si_bridges": 40, "oxygens_on_one_Si": 16, "O_O_bonds": 0}, "structure_from_the_learned_potentials": {"cell_angstrom": [10.5, 10.5, 29.0], "elements": "O O O O O Si Si O O O O O O O Si O O Si O O O Si Si Si Si O O Si O O O Si O Si O O O O O O O Si O O O Si O Si O O Si Si O O Si O Si O O Si Si O O O Si O Si O O Si O Si O O O O Hf Hf O Hf Hf O O O O O O O O Hf O O Hf Hf O Hf O Hf Hf O O O Hf O Hf Hf O Hf O Hf O O O O Hf O Hf Hf O Hf O Hf O Hf O O O O O O O O O O O O O O O Hf Hf Hf O O O O O O U O O O U O O O O U U O", "tags": "0001000011000001111000010111010011111001001001101011111011010011100111102112122122111112222121222111112112221121221212221112111222121122212121121111111111111111", "positions_angstrom": [[8.595, 2.858, 5.438], [7.49, 2.323, 7.748], [4.572, 2.184, 8.033], [3.903, 6.721, 12.224], [8.938, 7.068, 8.69], [7.246, 3.088, 6.339], [4.482, 1.883, 6.443], [7.182, 4.684, 6.622], [7.497, 3.222, 12.402], [4.873, 0.357, 9.756], [0.291, 10.341, 8.103], [3.583, 8.041, 5.986], [9.866, 8.601, 6.396], [5.073, 6.066, 6.55], [10.054, 2.414, 6.04], [10.242, 4.366, 11.939], [1.056, 2.824, 10.255], [4.938, 2.002, 9.591], [3.684, 2.594, 10.41], [5.875, 2.416, 5.759], [7.478, 7.368, 6.588], [3.532, 6.531, 6.59], [8.811, 2.454, 8.67], [3.924, 8.311, 12.177], [6.568, 6.095, 7.125], [9.181, 3.686, 9.638], [2.238, 0.508, 9.886], [2.256, 1.887, 10.733], [2.935, 6.519, 8.111], [3.395, 5.164, 10.211], [10.207, 0.818, 5.702], [3.209, 9.513, 6.574], [5.776, 0.331, 14.944], [8.828, 5.096, 16.1], [1.126, 8.784, 15.09], [0.648, 9.872, 12.851], [8.87, 1.116, 9.524], [2.65, 5.409, 5.776], [6.499, 6.269, 8.746], [6.246, 2.857, 10.092], [4.184, 0.282, 6.198], [2.167, 3.931, 6.318], [0.854, 5.396, 9.733], [8.343, 9.506, 8.215], [10.048, 2.59, 7.65], [7.712, 6.612, 9.776], [8.282, 9.006, 15.469], [9.527, 10.202, 9.112], [7.707, 5.243, 10.671], [0.786, 3.398, 5.614], [3.899, 5.162, 11.749], [1.781, 9.749, 13.965], [9.952, 9.67, 10.582], [3.462, 8.848, 10.743], [0.074, 4.11, 10.394], [2.064, 4.099, 7.952], [3.467, 10.003, 9.612], [3.011, 8.783, 13.439], [1.741, 9.798, 5.978], [6.769, 4.012, 11.171], [8.673, 8.107, 7.42], [3.147, 9.31, 8.176], [3.042, 4.295, 12.785], [2.199, 1.532, 12.284], [9.77, 10.312, 12.096], [3.262, 2.797, 5.913], [2.335, 5.307, 9.023], [7.39, 7.742, 10.867], [9.621, 1.384, 12.346], [5.985, 5.747, 15.463], [8.428, 9.619, 12.714], [0.245, 10.005, 6.512], [3.891, 2.711, 23.495], [4.938, 2.401, 19.915], [3.921, 8.955, 16.501], [1.449, 2.711, 23.556], [2.78, 2.059, 19.494], [2.599, 4.46, 23.13], [9.099, 7.96, 21.541], [4.122, 0.659, 16.2], [0.01, 6.209, 22.031], [9.14, 9.715, 23.492], [9.049, 4.413, 17.559], [5.064, 6.261, 19.958], [3.174, 1.041, 17.924], [6.252, 4.221, 18.366], [5.458, 4.742, 11.77], [9.139, 2.714, 23.494], [6.698, 2.712, 23.549], [2.598, 0.96, 23.129], [6.378, 0.962, 21.73], [7.84, 10.14, 19.642], [7.845, 4.462, 23.123], [7.587, 0.217, 16.137], [1.449, 9.708, 23.554], [0.012, 2.712, 22.025], [9.101, 0.968, 21.538], [2.671, 2.641, 13.838], [6.306, 1.007, 19.375], [5.648, 7.043, 14.535], [7.875, 1.789, 14.901], [0.049, 9.698, 19.924], [2.598, 7.959, 23.131], [4.787, 2.132, 12.858], [4.469, 5.004, 18.485], [5.26, 6.212, 22.021], [6.374, 4.462, 21.732], [7.845, 7.961, 23.123], [8.817, 4.144, 14.831], [9.974, 8.11, 16.15], [3.851, 0.962, 21.544], [9.94, 6.243, 15.838], [6.698, 6.213, 23.547], [3.891, 9.714, 23.501], [4.593, 8.097, 19.278], [3.85, 7.966, 21.544], [8.009, 8.082, 19.424], [7.848, 0.962, 23.121], [1.127, 0.961, 21.74], [0.014, 9.71, 22.025], [4.138, 2.446, 15.379], [9.526, 0.908, 19.276], [2.952, 3.791, 18.692], [5.261, 2.712, 22.022], [6.323, 8.108, 18.382], [7.967, 2.285, 19.511], [0.622, 2.168, 19.669], [1.125, 4.463, 21.744], [1.451, 6.21, 23.562], [3.894, 6.212, 23.498], [2.624, 9.159, 19.261], [6.699, 9.713, 23.549], [7.891, 6.187, 19.841], [5.165, 9.907, 19.973], [9.096, 4.468, 21.539], [3.847, 4.466, 21.541], [9.14, 6.211, 23.503], [8.428, 6.841, 13.422], [1.126, 7.956, 21.742], [7.989, 4.359, 19.197], [5.26, 9.713, 22.026], [9.65, 3.132, 13.336], [1.296, 7.792, 17.208], [6.376, 7.963, 21.732], [2.348, 5.943, 15.197], [0.837, 2.934, 14.335], [9.433, 8.124, 18.076], [6.006, 0.696, 17.421], [7.134, 7.992, 13.017], [7.402, 5.913, 16.209], [5.436, 8.909, 12.499], [0.294, 6.381, 19.824], [3.084, 7.365, 15.919], [4.75, 5.751, 16.558], [5.954, 4.344, 14.655], [3.281, 6.831, 18.276], [9.104, 0.628, 17.354], [1.238, 7.902, 19.262], [6.166, 2.355, 14.035], [2.543, 0.479, 14.738]]}, "structure_after_r2SCAN": {"cell_angstrom": [10.5, 10.5, 29.0], "elements": "O O O O O Si Si O O O O O O O Si O O Si O O O Si Si Si Si O O Si O O O Si O Si O O O O O O O Si O O O Si O Si O O Si Si O O Si O Si O O Si Si O O O Si O Si O O Si O Si O O O O Hf Hf O Hf Hf O O O O O O O O Hf O O Hf Hf O Hf O Hf Hf O O O Hf O Hf Hf O Hf O Hf O O O O Hf O Hf Hf O Hf O Hf O Hf O O O O O O O O O O O O O O O Hf Hf Hf O O O O O O U O O O U O O O O U U O", "tags": "0001000011000001111000010111010011111001001001101011111011010011100111102112122122111112222121222111112112221121221212221112111222121122212121121111111111111111", "positions_angstrom": [[8.595, 2.858, 5.438], [7.49, 2.323, 7.748], [4.572, 2.184, 8.033], [3.982, 6.69, 12.2], [8.938, 7.068, 8.69], [7.246, 3.088, 6.339], [4.482, 1.883, 6.443], [7.182, 4.684, 6.622], [7.493, 3.162, 12.395], [4.88, 0.334, 9.755], [0.291, 10.341, 8.103], [3.583, 8.041, 5.986], [9.866, 8.601, 6.396], [5.073, 6.066, 6.55], [10.054, 2.414, 6.04], [10.252, 4.347, 11.949], [1.075, 2.821, 10.26], [4.946, 1.974, 9.578], [3.707, 2.578, 10.412], [5.875, 2.416, 5.759], [7.478, 7.368, 6.588], [3.532, 6.531, 6.59], [8.811, 2.454, 8.67], [3.982, 8.279, 12.16], [6.568, 6.095, 7.125], [9.194, 3.684, 9.64], [2.245, 0.495, 9.894], [2.276, 1.88, 10.722], [2.935, 6.519, 8.111], [3.388, 5.137, 10.219], [10.207, 0.818, 5.702], [3.209, 9.513, 6.574], [5.808, 0.31, 14.866], [8.855, 5.057, 16.104], [1.089, 8.647, 14.968], [0.727, 9.857, 12.784], [8.875, 1.117, 9.531], [2.65, 5.409, 5.776], [6.499, 6.269, 8.746], [6.267, 2.808, 10.081], [4.184, 0.282, 6.198], [2.167, 3.931, 6.318], [0.856, 5.395, 9.742], [8.343, 9.506, 8.215], [10.048, 2.59, 7.65], [7.726, 6.577, 9.765], [8.222, 8.914, 15.416], [9.527, 10.202, 9.112], [7.687, 5.207, 10.664], [0.786, 3.398, 5.614], [3.913, 5.128, 11.746], [1.809, 9.658, 13.926], [9.961, 9.65, 10.567], [3.472, 8.829, 10.75], [0.088, 4.1, 10.396], [2.064, 4.099, 7.952], [3.47, 9.985, 9.612], [3.065, 8.702, 13.447], [1.741, 9.798, 5.978], [6.766, 3.963, 11.154], [8.673, 8.107, 7.42], [3.147, 9.31, 8.176], [3.06, 4.288, 12.817], [2.235, 1.532, 12.278], [9.836, 10.305, 12.066], [3.262, 2.797, 5.913], [2.335, 5.307, 9.023], [7.436, 7.687, 10.902], [9.686, 1.374, 12.324], [6.035, 5.706, 15.432], [8.513, 9.61, 12.738], [0.245, 10.005, 6.512], [3.853, 2.564, 23.429], [4.912, 2.26, 19.846], [3.958, 8.863, 16.505], [1.411, 2.563, 23.49], [2.774, 1.958, 19.428], [2.561, 4.312, 23.064], [9.061, 7.812, 21.475], [4.128, 0.578, 16.157], [-0.028, 6.062, 21.965], [9.102, 9.567, 23.425], [9.06, 4.344, 17.551], [4.971, 6.124, 19.87], [3.167, 0.926, 17.865], [6.234, 4.109, 18.286], [5.453, 4.655, 11.78], [9.101, 2.567, 23.428], [6.66, 2.564, 23.482], [2.56, 0.812, 23.063], [6.34, 0.815, 21.664], [7.824, 9.998, 19.567], [7.807, 4.314, 23.056], [7.602, 0.145, 16.1], [1.411, 9.561, 23.488], [-0.026, 2.564, 21.959], [9.063, 0.821, 21.472], [2.689, 2.611, 13.832], [6.281, 0.86, 19.332], [5.778, 6.959, 14.435], [7.933, 1.718, 14.863], [0.028, 9.557, 19.855], [2.56, 7.811, 23.065], [4.831, 2.072, 12.831], [4.454, 4.894, 18.37], [5.222, 6.065, 21.955], [6.336, 4.315, 21.665], [7.807, 7.813, 23.057], [8.833, 4.118, 14.828], [9.942, 8.084, 16.125], [3.813, 0.815, 21.478], [9.967, 6.216, 15.864], [6.66, 6.065, 23.481], [3.853, 9.567, 23.435], [4.541, 7.969, 19.2], [3.812, 7.818, 21.478], [7.959, 7.93, 19.385], [7.81, 0.815, 23.055], [1.089, 0.813, 21.674], [-0.024, 9.562, 21.958], [4.168, 2.377, 15.363], [9.513, 0.781, 19.216], [2.955, 3.661, 18.576], [5.223, 2.564, 21.956], [6.284, 7.959, 18.327], [7.944, 2.139, 19.412], [0.595, 2.033, 19.615], [1.087, 4.315, 21.678], [1.413, 6.062, 23.496], [3.856, 6.065, 23.432], [2.595, 9.015, 19.283], [6.661, 9.565, 23.483], [7.806, 6.044, 19.829], [5.144, 9.755, 19.908], [9.058, 4.32, 21.473], [3.809, 4.318, 21.475], [9.102, 6.064, 23.436], [8.511, 6.862, 13.407], [1.088, 7.809, 21.676], [7.96, 4.233, 19.16], [5.222, 9.565, 21.959], [9.682, 3.105, 13.341], [1.304, 8.005, 17.168], [6.338, 7.815, 21.666], [2.231, 5.892, 15.342], [0.862, 2.895, 14.34], [9.436, 7.929, 18.072], [6.012, 0.579, 17.358], [7.201, 8.005, 13.011], [7.427, 5.867, 16.219], [5.478, 8.901, 12.471], [0.296, 6.211, 19.773], [3.048, 7.329, 15.918], [4.756, 5.754, 16.477], [5.986, 4.262, 14.694], [3.174, 6.712, 18.166], [9.174, 0.414, 17.28], [1.165, 7.787, 19.206], [6.206, 2.303, 14.01], [2.551, 0.382, 14.732]]}, "run_times": ["melt and quench of 2 cells with the learned potential PET-MAD, 64 runs (160 atoms): 1,976 to 4,891 s each on 4 vCPUs (AMD EPYC, Intel Xeon).", "r²SCAN relaxation, 128 runs (160 atoms): 357 to 4,882 s each on 16 vCPUs (AMD EPYC, Intel Xeon).", "HSE06 single point, 4 runs (160 atoms): 571 to 777 s each on 16 vCPUs (AMD EPYC)."]}